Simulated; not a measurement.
{"series": "on hydroxylated wurtzite ZnO(0001), with 5.6 bridging OH per nm²: first a precursor of In binds at O–H and loses Me as CH₄; and in this step H₂O replaces the grafted group's Me with OH, releasing CH₄", "what_changes": "the rest of the precursor", "about": "These values are gathered from the members' own records, and the series may have further members that aren't given here. A pair of members is compared in the methods that have both. The methods disagree on it if two put it in opposite orders, each by more than any stated margin, and it's otherwise too close to tell if one is within that margin. Signs are counted likewise. A percentage is null where the mean size is within the margin. Agreement between methods doesn't show that they're right.", "quantities": [{"quantity": "the barrier from the lowest earlier minimum on the surface to the saddle, in eV", "methods_and_checks": ["Plane-wave PAW DFT on slabs in the DFT code, with no zero-point terms. A learned potential proposed the structures, r²SCAN+rVV10 converged them, and any other method is a single point on those. This sort of step missed our check against measurements. Against 4 measured apparent activation energies, of silanes with silica's OH and of water with Al–CH₃, with zero-point terms added, r²SCAN+rVV10 was off by 0.27 eV on average (31% of their mean size), and too low in 2. On the same structures the error was 0.26 eV (30%) in HSE06-D3(BJ), 0.28 eV (33%) in rev-vdW-DF2, 0.48 eV (56%) in RPBE. Of 5 differences over 0.3 eV between those cases, r²SCAN+rVV10 had the right sign in 3, and was off by 0.45 eV (55%) on average. One reference was measured in supercritical CO₂, and one is our slope through two measured rates. No barrier of a metal precursor, or on a nitride, was checked. As a rough test of energies, one molecule's ligand exchanges in r²SCAN+rVV10 released this share of a whole cycle's measured heat, which includes the film's condensation: 72% for Al₂O₃. RPBE has no dispersion term, so can put a state that dispersion binds, as it does a large adsorbed molecule, far too high. The methods' agreement is therefore also counted without it."], "members": [{"member": "InMe₂(dmp)", "note": "Its own record lists a doubt.", "r²SCAN+rVV10": 1.16, "HSE06-D3(BJ)": 1.33, "rev-vdW-DF2": 1.19, "RPBE": 1.16, "ωB97M-V": 1.35}, {"member": "InMe₃", "r²SCAN+rVV10": 1.06, "HSE06-D3(BJ)": 1.15, "rev-vdW-DF2": 1.01, "RPBE": 1.03, "ωB97M-V": 1.21}], "agreement": {"margin": 0.03, "all methods but RPBE": {"on_each_member's_sign": {"agree": 2, "disagree": 0}, "on_each_pair's_order": {"agree": 1, "disagree": 0}}, "all methods": {"on_each_member's_sign": {"agree": 2, "disagree": 0}, "on_each_pair's_order": {"agree": 1, "disagree": 0}}, "HSE06-D3(BJ) against r²SCAN+rVV10": {"on_each_member's_sign": {"agree": 2, "disagree": 0}, "on_each_pair's_order": {"agree": 1, "disagree": 0}, "mean_difference": 0.13, "mean_absolute_difference_as_percent_of_the_mean_size": 11.7, "mean_absolute_difference_in_changes_between_members_as_percent_of_their_mean_size": 80.0}, "rev-vdW-DF2 against r²SCAN+rVV10": {"on_each_member's_sign": {"agree": 2, "disagree": 0}, "on_each_pair's_order": {"agree": 1, "disagree": 0}, "mean_difference": -0.01, "mean_absolute_difference_as_percent_of_the_mean_size": 3.6, "mean_absolute_difference_in_changes_between_members_as_percent_of_their_mean_size": 80.0}, "ωB97M-V against r²SCAN+rVV10": {"on_each_member's_sign": {"agree": 2, "disagree": 0}, "on_each_pair's_order": {"agree": 1, "disagree": 0}, "mean_difference": 0.17, "mean_absolute_difference_as_percent_of_the_mean_size": 15.3, "mean_absolute_difference_in_changes_between_members_as_percent_of_their_mean_size": 40.0}, "RPBE against r²SCAN+rVV10": {"on_each_member's_sign": {"agree": 2, "disagree": 0}, "on_each_pair's_order": {"agree": 1, "disagree": 0}, "mean_difference": -0.015, "mean_absolute_difference_as_percent_of_the_mean_size": 1.4, "mean_absolute_difference_in_changes_between_members_as_percent_of_their_mean_size": 30.0}}}, {"quantity": "the largest rise on the whole way from the reactants to the products, any desorption included, in eV", "methods_and_checks": ["Plane-wave PAW DFT on slabs in the DFT code, with no zero-point terms. A learned potential proposed the structures, r²SCAN+rVV10 converged them, and any other method is a single point on those. This sort of step missed our check against measurements. Against 4 measured apparent activation energies, of silanes with silica's OH and of water with Al–CH₃, with zero-point terms added, r²SCAN+rVV10 was off by 0.27 eV on average (31% of their mean size), and too low in 2. On the same structures the error was 0.26 eV (30%) in HSE06-D3(BJ), 0.28 eV (33%) in rev-vdW-DF2, 0.48 eV (56%) in RPBE. Of 5 differences over 0.3 eV between those cases, r²SCAN+rVV10 had the right sign in 3, and was off by 0.45 eV (55%) on average. One reference was measured in supercritical CO₂, and one is our slope through two measured rates. No barrier of a metal precursor, or on a nitride, was checked. As a rough test of energies, one molecule's ligand exchanges in r²SCAN+rVV10 released this share of a whole cycle's measured heat, which includes the film's condensation: 72% for Al₂O₃. RPBE has no dispersion term, so can put a state that dispersion binds, as it does a large adsorbed molecule, far too high. The methods' agreement is therefore also counted without it."], "members": [{"member": "InMe₂(dmp)", "note": "Its own record lists a doubt.", "r²SCAN+rVV10": 1.16, "HSE06-D3(BJ)": 1.33, "rev-vdW-DF2": 1.19, "RPBE": 1.16, "ωB97M-V": 1.35}, {"member": "InMe₃", "r²SCAN+rVV10": 1.06, "HSE06-D3(BJ)": 1.15, "rev-vdW-DF2": 1.01, "RPBE": 1.03, "ωB97M-V": 1.21}], "agreement": {"margin": 0.03, "all methods but RPBE": {"on_each_member's_sign": {"agree": 2, "disagree": 0}, "on_each_pair's_order": {"agree": 1, "disagree": 0}}, "all methods": {"on_each_member's_sign": {"agree": 2, "disagree": 0}, "on_each_pair's_order": {"agree": 1, "disagree": 0}}, "HSE06-D3(BJ) against r²SCAN+rVV10": {"on_each_member's_sign": {"agree": 2, "disagree": 0}, "on_each_pair's_order": {"agree": 1, "disagree": 0}, "mean_difference": 0.13, "mean_absolute_difference_as_percent_of_the_mean_size": 11.7, "mean_absolute_difference_in_changes_between_members_as_percent_of_their_mean_size": 80.0}, "rev-vdW-DF2 against r²SCAN+rVV10": {"on_each_member's_sign": {"agree": 2, "disagree": 0}, "on_each_pair's_order": {"agree": 1, "disagree": 0}, "mean_difference": -0.01, "mean_absolute_difference_as_percent_of_the_mean_size": 3.6, "mean_absolute_difference_in_changes_between_members_as_percent_of_their_mean_size": 80.0}, "ωB97M-V against r²SCAN+rVV10": {"on_each_member's_sign": {"agree": 2, "disagree": 0}, "on_each_pair's_order": {"agree": 1, "disagree": 0}, "mean_difference": 0.17, "mean_absolute_difference_as_percent_of_the_mean_size": 15.3, "mean_absolute_difference_in_changes_between_members_as_percent_of_their_mean_size": 40.0}, "RPBE against r²SCAN+rVV10": {"on_each_member's_sign": {"agree": 2, "disagree": 0}, "on_each_pair's_order": {"agree": 1, "disagree": 0}, "mean_difference": -0.015, "mean_absolute_difference_as_percent_of_the_mean_size": 1.4, "mean_absolute_difference_in_changes_between_members_as_percent_of_their_mean_size": 30.0}}}, {"quantity": "the saddle's energy from the gas, in eV", "methods_and_checks": ["Plane-wave PAW DFT on slabs in the DFT code, with no zero-point terms. A learned potential proposed the structures, r²SCAN+rVV10 converged them, and any other method is a single point on those. This sort of step missed our check against measurements. Against 4 measured apparent activation energies, of silanes with silica's OH and of water with Al–CH₃, with zero-point terms added, r²SCAN+rVV10 was off by 0.27 eV on average (31% of their mean size), and too low in 2. On the same structures the error was 0.26 eV (30%) in HSE06-D3(BJ), 0.28 eV (33%) in rev-vdW-DF2, 0.48 eV (56%) in RPBE. Of 5 differences over 0.3 eV between those cases, r²SCAN+rVV10 had the right sign in 3, and was off by 0.45 eV (55%) on average. One reference was measured in supercritical CO₂, and one is our slope through two measured rates. No barrier of a metal precursor, or on a nitride, was checked. As a rough test of energies, one molecule's ligand exchanges in r²SCAN+rVV10 released this share of a whole cycle's measured heat, which includes the film's condensation: 72% for Al₂O₃. RPBE has no dispersion term, so can put a state that dispersion binds, as it does a large adsorbed molecule, far too high. The methods' agreement is therefore also counted without it."], "members": [{"member": "InMe₂(dmp)", "note": "Its own record lists a doubt.", "r²SCAN+rVV10": 0.12, "HSE06-D3(BJ)": 0.35, "rev-vdW-DF2": 0.28, "RPBE": 0.8, "ωB97M-V": 0.38}, {"member": "InMe₃", "r²SCAN+rVV10": -0.15, "HSE06-D3(BJ)": -0.01, "rev-vdW-DF2": -0.05, "RPBE": 0.4, "ωB97M-V": 0.12}], "agreement": {"margin": 0.03, "all methods but RPBE": {"on_each_member's_sign": {"agree": 1, "disagree": 1}, "on_each_pair's_order": {"agree": 1, "disagree": 0}}, "all methods": {"on_each_member's_sign": {"agree": 1, "disagree": 1}, "on_each_pair's_order": {"agree": 1, "disagree": 0}}, "HSE06-D3(BJ) against r²SCAN+rVV10": {"on_each_member's_sign": {"agree": 1, "disagree": 0, "too_close_to_tell": 1}, "on_each_pair's_order": {"agree": 1, "disagree": 0}, "mean_difference": 0.185, "mean_absolute_difference_as_percent_of_the_mean_size": 137.0, "mean_absolute_difference_in_changes_between_members_as_percent_of_their_mean_size": 33.3}, "rev-vdW-DF2 against r²SCAN+rVV10": {"on_each_member's_sign": {"agree": 2, "disagree": 0}, "on_each_pair's_order": {"agree": 1, "disagree": 0}, "mean_difference": 0.13, "mean_absolute_difference_as_percent_of_the_mean_size": 96.3, "mean_absolute_difference_in_changes_between_members_as_percent_of_their_mean_size": 22.2}, "ωB97M-V against r²SCAN+rVV10": {"on_each_member's_sign": {"agree": 1, "disagree": 1}, "on_each_pair's_order": {"agree": 1, "disagree": 0}, "mean_difference": 0.265, "mean_absolute_difference_as_percent_of_the_mean_size": 196.3, "mean_absolute_difference_in_changes_between_members_as_percent_of_their_mean_size": 3.7}, "RPBE against r²SCAN+rVV10": {"on_each_member's_sign": {"agree": 1, "disagree": 1}, "on_each_pair's_order": {"agree": 1, "disagree": 0}, "mean_difference": 0.615, "mean_absolute_difference_as_percent_of_the_mean_size": 455.6, "mean_absolute_difference_in_changes_between_members_as_percent_of_their_mean_size": 48.1}}}, {"quantity": "the adsorption energy, in eV", "methods_and_checks": ["Plane-wave PAW DFT on slabs in the DFT code, with no zero-point terms. A learned potential proposed the structures, r²SCAN+rVV10 converged them, and any other method is a single point on those. This sort of step missed our check against measurements. Against 4 measured apparent activation energies, of silanes with silica's OH and of water with Al–CH₃, with zero-point terms added, r²SCAN+rVV10 was off by 0.27 eV on average (31% of their mean size), and too low in 2. On the same structures the error was 0.26 eV (30%) in HSE06-D3(BJ), 0.28 eV (33%) in rev-vdW-DF2, 0.48 eV (56%) in RPBE. Of 5 differences over 0.3 eV between those cases, r²SCAN+rVV10 had the right sign in 3, and was off by 0.45 eV (55%) on average. One reference was measured in supercritical CO₂, and one is our slope through two measured rates. No barrier of a metal precursor, or on a nitride, was checked. As a rough test of energies, one molecule's ligand exchanges in r²SCAN+rVV10 released this share of a whole cycle's measured heat, which includes the film's condensation: 72% for Al₂O₃. RPBE has no dispersion term, so can put a state that dispersion binds, as it does a large adsorbed molecule, far too high. The methods' agreement is therefore also counted without it."], "members": [{"member": "InMe₂(dmp)", "note": "Its own record lists a doubt. In its adsorbed state a bond of the surface's own has already changed.", "r²SCAN+rVV10": -1.05, "HSE06-D3(BJ)": -0.97, "rev-vdW-DF2": -0.91, "RPBE": -0.36, "ωB97M-V": -0.97}, {"member": "InMe₃", "note": "In its adsorbed state a bond of the surface's own has already changed.", "r²SCAN+rVV10": -1.2, "HSE06-D3(BJ)": -1.16, "rev-vdW-DF2": -1.05, "RPBE": -0.63, "ωB97M-V": -1.09}], "agreement": {"margin": 0.03, "all methods but RPBE": {"on_each_member's_sign": {"agree": 2, "disagree": 0}, "on_each_pair's_order": {"agree": 1, "disagree": 0}}, "all methods": {"on_each_member's_sign": {"agree": 2, "disagree": 0}, "on_each_pair's_order": {"agree": 1, "disagree": 0}}, "HSE06-D3(BJ) against r²SCAN+rVV10": {"on_each_member's_sign": {"agree": 2, "disagree": 0}, "on_each_pair's_order": {"agree": 1, "disagree": 0}, "mean_difference": 0.06, "mean_absolute_difference_as_percent_of_the_mean_size": 5.3, "mean_absolute_difference_in_changes_between_members_as_percent_of_their_mean_size": 26.7}, "rev-vdW-DF2 against r²SCAN+rVV10": {"on_each_member's_sign": {"agree": 2, "disagree": 0}, "on_each_pair's_order": {"agree": 1, "disagree": 0}, "mean_difference": 0.145, "mean_absolute_difference_as_percent_of_the_mean_size": 12.9, "mean_absolute_difference_in_changes_between_members_as_percent_of_their_mean_size": 6.7}, "ωB97M-V against r²SCAN+rVV10": {"on_each_member's_sign": {"agree": 2, "disagree": 0}, "on_each_pair's_order": {"agree": 1, "disagree": 0}, "mean_difference": 0.095, "mean_absolute_difference_as_percent_of_the_mean_size": 8.4, "mean_absolute_difference_in_changes_between_members_as_percent_of_their_mean_size": 20.0}, "RPBE against r²SCAN+rVV10": {"on_each_member's_sign": {"agree": 2, "disagree": 0}, "on_each_pair's_order": {"agree": 1, "disagree": 0}, "mean_difference": 0.63, "mean_absolute_difference_as_percent_of_the_mean_size": 56.0, "mean_absolute_difference_in_changes_between_members_as_percent_of_their_mean_size": 80.0}}}, {"quantity": "the reaction energy, in eV", "methods_and_checks": ["Plane-wave PAW DFT on slabs in the DFT code, with no zero-point terms. A learned potential proposed the structures, r²SCAN+rVV10 converged them, and any other method is a single point on those. This sort of step missed our check against measurements. Against 4 measured apparent activation energies, of silanes with silica's OH and of water with Al–CH₃, with zero-point terms added, r²SCAN+rVV10 was off by 0.27 eV on average (31% of their mean size), and too low in 2. On the same structures the error was 0.26 eV (30%) in HSE06-D3(BJ), 0.28 eV (33%) in rev-vdW-DF2, 0.48 eV (56%) in RPBE. Of 5 differences over 0.3 eV between those cases, r²SCAN+rVV10 had the right sign in 3, and was off by 0.45 eV (55%) on average. One reference was measured in supercritical CO₂, and one is our slope through two measured rates. No barrier of a metal precursor, or on a nitride, was checked. As a rough test of energies, one molecule's ligand exchanges in r²SCAN+rVV10 released this share of a whole cycle's measured heat, which includes the film's condensation: 72% for Al₂O₃. RPBE has no dispersion term, so can put a state that dispersion binds, as it does a large adsorbed molecule, far too high. The methods' agreement is therefore also counted without it."], "members": [{"member": "InMe₂(dmp)", "note": "Its own record lists a doubt.", "r²SCAN+rVV10": -0.94, "HSE06-D3(BJ)": -0.73, "rev-vdW-DF2": -0.82, "RPBE": -0.74, "ωB97M-V": -0.78}, {"member": "InMe₃", "r²SCAN+rVV10": -1.37, "HSE06-D3(BJ)": -1.19, "rev-vdW-DF2": -1.22, "RPBE": -1.18, "ωB97M-V": -1.3}], "agreement": {"margin": 0.03, "all methods but RPBE": {"on_each_member's_sign": {"agree": 2, "disagree": 0}, "on_each_pair's_order": {"agree": 1, "disagree": 0}}, "all methods": {"on_each_member's_sign": {"agree": 2, "disagree": 0}, "on_each_pair's_order": {"agree": 1, "disagree": 0}}, "HSE06-D3(BJ) against r²SCAN+rVV10": {"on_each_member's_sign": {"agree": 2, "disagree": 0}, "on_each_pair's_order": {"agree": 1, "disagree": 0}, "mean_difference": 0.195, "mean_absolute_difference_as_percent_of_the_mean_size": 16.9, "mean_absolute_difference_in_changes_between_members_as_percent_of_their_mean_size": 7.0}, "rev-vdW-DF2 against r²SCAN+rVV10": {"on_each_member's_sign": {"agree": 2, "disagree": 0}, "on_each_pair's_order": {"agree": 1, "disagree": 0}, "mean_difference": 0.135, "mean_absolute_difference_as_percent_of_the_mean_size": 11.7, "mean_absolute_difference_in_changes_between_members_as_percent_of_their_mean_size": 7.0}, "ωB97M-V against r²SCAN+rVV10": {"on_each_member's_sign": {"agree": 2, "disagree": 0}, "on_each_pair's_order": {"agree": 1, "disagree": 0}, "mean_difference": 0.115, "mean_absolute_difference_as_percent_of_the_mean_size": 10.0, "mean_absolute_difference_in_changes_between_members_as_percent_of_their_mean_size": 20.9}, "RPBE against r²SCAN+rVV10": {"on_each_member's_sign": {"agree": 2, "disagree": 0}, "on_each_pair's_order": {"agree": 1, "disagree": 0}, "mean_difference": 0.195, "mean_absolute_difference_as_percent_of_the_mean_size": 16.9, "mean_absolute_difference_in_changes_between_members_as_percent_of_their_mean_size": 2.3}}}]}